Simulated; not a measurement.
{"formula": "Y2PdGe3", "space_group": "Pmm2", "property": "electric field gradients and quadrupole couplings", "method": {"name": "r²SCAN", "program": "our DFT code", "known_error": "In our tests on 74 crystals, 83 quadrupole couplings of various elements lay typically 10% from the measured ones, and within 25% four times in five, though small ones can be far off."}, "notes": ["The gradients are for atoms at rest. Vzz is the tensor's principal value of largest size. A coupling is the size of eQVzz/h, for the isotope's tabulated quadrupole moment Q (Stone, IAEA, INDC(NDS)-0833, 2021). A site's number counts its element's sites in the structure's order.", "The gradient at Pd is what is left of large parts that cancel. In our repeats of gradients over 0.3 × 10²¹ V/m² that passed our other checks, our DFT code's and VASP's sizes differed by over a quarter at 3 of 36 sites of Pd and 12 of 55 of Pt."], "caution": "Some of these results are doubtful; see the notes after them.", "structure": {"cell": {"a": 4, "b": 4.371, "c": 7.119}, "sites": [["Y", "1a", 0, 0, 0], ["Y", "1b", 0, 0.5, 0.4967], ["Pd", "1c", 0.5, 0, 0.6723], ["Ge", "1c", 0.5, 0, 0.3337], ["Ge", "1d", 0.5, 0.5, 0.1669], ["Ge", "1d", 0.5, 0.5, 0.8236]], "relaxed_in": "r²SCAN", "starting_structure": "a guess, made by putting other elements into another crystal's structure, and relaxing or resizing it with learned potentials"}, "values": {"sites": {"Y1": {"Vzz_1e21_V_per_m2": 3.55, "asymmetry": 0.64}, "Y2": {"Vzz_1e21_V_per_m2": -1.13, "asymmetry": 0.54}, "Pd": {"Vzz_1e21_V_per_m2": 9.57, "asymmetry": 0.46, "isotope": "105Pd", "quadrupole_coupling_size_MHz": 153, "highest_NQR_line_MHz": 44.1}, "Ge1": {"Vzz_1e21_V_per_m2": 12.6, "asymmetry": 0.06, "Vzz_axis": "along b", "isotope": "73Ge", "quadrupole_coupling_size_MHz": 59.7, "highest_NQR_line_MHz": 9.95}, "Ge2": {"Vzz_1e21_V_per_m2": 8.57, "asymmetry": 0.31, "Vzz_axis": "along b", "isotope": "73Ge", "quadrupole_coupling_size_MHz": 40.6, "highest_NQR_line_MHz": 6.71}, "Ge3": {"Vzz_1e21_V_per_m2": 8.78, "asymmetry": 0.73, "Vzz_axis": "along c (towards a neighbouring Ge)", "isotope": "73Ge", "quadrupole_coupling_size_MHz": 41.6, "highest_NQR_line_MHz": 6.62}}}, "ground_state": {"method": "r²SCAN", "program": "our DFT code", "energy_above_hull_meV_per_atom": 37, "magnetic_order": "none"}, "notes_on_the_results": {"notes": ["By Löwdin's projections, Ge1's p orbital along the axis of Vzz holds 0.82 electrons, and the two across it 1.11 each on average; Ge2's p orbital along the axis of Vzz holds 0.86 electrons, and the two across it 1.05 each on average; Ge3's p orbital along the axis of Vzz holds 0.89 electrons, and the two across it 1.14 each on average. These counts move charge from anions to cations, so they compare only between sites with like neighbours, and to about 0.03 electron. In our tests such counts followed large changes of a gradient, but not always those of about 10%.", "At Y1, Y2 and Pd, a coarser mesh of k-points may change the gradient by up to a quarter, or by 0.04 × 10²¹ V/m² where it is small.", "The remaining notes are on the crystal's structure and ground state.", "Another structure of this formula, one built by analogy with a form of Y₂PdSi₃, in space group P6/mmm, lies 30 meV per atom below the crystal."]}, "run_times": {"this_property": ["Our DFT code, r²SCAN single point with electric field gradients (6 atoms, 3,120 k-points): 29 s on 16 vCPUs (Intel Xeon).", "Our DFT code, r²SCAN single point with electric field gradients (6 atoms, 1,512 k-points): 67 s on 4 vCPUs (Intel Xeon).", "Our DFT code, r²SCAN single point (6 atoms, 720 k-points): 40 s on 4 vCPUs (Intel Xeon).", "Together these used 15 vCPU-minutes."]}}